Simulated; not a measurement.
{"formula": "K2Na3OsO6", "space_group": "C2/m", "property": "effective masses", "method": {"name": "r²SCAN without spin–orbit coupling or phonons, as the bare bands' conductivity masses, averaged over each edge's carriers at 300 K", "program": "The DFT code and BoltzTraP2 26.3.1"}, "notes": ["A carrier's mass is the harmonic mean over directions.", "The distance to the next band is the least at one k-point, among the states within 0.1 eV of the edge.", "Spin–orbit coupling on its heavy atoms can change the masses markedly.", "The moments are held in their order, which a real crystal may have lost at 300 K. Another order, even of nearly the same energy, can halve or double a heavy mass.", "Values are capped at 50 mₑ. A heavier mass is only rough, and the interpolation's noise can make it far too light.", "The remaining notes are on the crystal's structure and ground state.", "The magnetic orders were compared without spin–orbit coupling, which is strong on Os, and can change which is lowest.", "r²SCAN can choose the wrong magnetic order, or give one to a crystal that really has none."], "caution": "Some of these results are doubtful; see the notes after them.", "structure": {"cell": {"a": 6.147, "b": 10.796, "c": 5.583, "beta": 112.29}, "sites": [["K", "4g", 0, 0.1699, 0], ["Na", "2c", 0, 0, 0.5], ["Na", "4h", 0, 0.3484, 0.5], ["Os", "2b", 0, 0.5, 0], ["O", "4i", 0.3164, 0, 0.1972], ["O", "8j", 0.1984, 0.3751, 0.2261]], "relaxed_in": "r²SCAN", "starting_structure": "a calculated one from the Alexandria database"}, "values": {"electron_mass_mₑ": 5.7, "electron_masses_by_direction_mₑ": {"at 18° from c": 2.9, "at 18° from the normal to the bc plane": 5.7, "along b": "over 50"}, "electron_density_of_states_mass_mₑ": 9.7, "effective_density_of_conduction_states_at_300_K_per_cm3": 7.5e+20, "distance_to_the_next_conduction_band_of_its_spin_eV": 0.0, "hole_mass_mₑ": 20, "hole_masses_by_direction_mₑ": {"along b": 13, "at 14° from the normal to the bc plane": 17, "at 14° from c": "over 50"}, "hole_density_of_states_mass_mₑ": 16, "effective_density_of_valence_states_at_300_K_per_cm3": 1.6e+21, "distance_to_the_next_valence_band_of_its_spin_eV": 1.24}, "ground_state": {"method": "r²SCAN", "program": "dft", "energy_above_hull_meV_per_atom": 47, "magnetic_order": "antiferromagnetic"}, "notes_on_the_results": {"notes": ["Electrons: 2.91 mₑ at 18° from c, 5.71 at 18° from the normal to the bc plane and 150 along b, with a harmonic mean of 5.70. Their density-of-states mass, with all bands and valleys, is 9.65 mₑ. At the edge's own wavevector, the next band of its spin lies 0.13 eV higher. Among the states within 0.1 eV of the edge, that vertical distance falls to zero.", "Holes: 13.1 mₑ along b, 17.2 at 14° from the normal to the bc plane and 62 at 14° from c, with a harmonic mean of 19.9. Their density-of-states mass, with all bands and valleys, is 15.7 mₑ. At the edge's own wavevector, the next band of its spin lies 1.33 eV lower. Among the states within 0.1 eV of the edge, that vertical distance falls to about 1.24 eV.", "The gap of these bands, 0.25 eV, is well under HSE06's, 1.46, but HSE06 can overstate the gaps of such compounds, so either may be the nearer.", "The real crystal may be a metal, without these band edges.", "The magnetic cell is twice as large as the crystal's primitive cell. That folds the bands, so the next band can be the same one, brought from another wavevector.", "The remaining notes are on the crystal's structure and ground state.", "Without a U, the gap in r²SCAN of a compound with moments on an open d shell can be several times too narrow."], "on_the_method": {"known_error": "We have no test on magnets or on bands as narrow as its electrons' and holes', whose masses depend strongly on the functional, and whose real carriers often hop as small polarons."}}, "run_times": {"this_property": ["r²SCAN single point with band energies, 6 runs (24 atoms, 320 k-points, spin-polarised): from 36 s (bands at 2 k-points) to 1.8 min (bands at 320 k-points) on 16 vCPUs (Intel Xeon), summing to 6.6 min.", "BoltzTraP2, band interpolation and Boltzmann transport (24 atoms, 10 bands, 323 irreducible k-points): 5 s on 4 vCPUs (AMD EPYC).", "Together these used 1.8 vCPU-hours."]}}